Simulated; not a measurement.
{"formula": "ZnAl2O4", "space_group": "Fd-3m", "property": "an insulator's gap by self-consistent GW, the same whatever the starting functional", "method": {"name": "QSGW, starting from the crystal as relaxed in r²SCAN", "program": "VASP 6.6.1; our DFT code", "as_run": ["QSGW, by VASP on top of our DFT code's G₀W₀, on the structure that r²SCAN relaxed in our DFT code, without spin–orbit coupling or phonons. Starting from HSE06, the levels and orbitals are iterated in both G and the screening."], "by_quantity": ["band gap, least direct gap: QSGW"], "in_general": "Quasiparticle self-consistent GW iterates the levels and orbitals until they reproduce themselves, so it doesn't depend on the starting functional. Its screening lacks the attraction between electrons and holes and is too weak, so its gaps were 0.55 eV wider than measured ones on average over 154 crystals (Großmann and colleagues, 2025). Spin–orbit coupling and phonons, which both narrow gaps, are left out. Our DFT code calculates the first step and VASP the further cycles. Our own scripts extrapolate the first step in plane waves and k-points, add the cycles' change, corrected for their coarse mesh, and interpolate onto denser bands."}, "notes": ["QSGW, by VASP on top of our DFT code's G₀W₀, on the structure that r²SCAN relaxed in our DFT code, without spin–orbit coupling or phonons. Starting from HSE06, the levels and orbitals are iterated in both G and the screening."], "caution": "Some of these results are doubtful; see the notes after them.", "values": {"band_gap_by_QSGW_in_eV": 8.65, "least_direct_gap_by_QSGW_in_eV": 8.65}, "structure": {"origin_choice": 2, "cell": {"a": 8.079}, "sites": [["Zn", "8a", 0.125, 0.125, 0.125], ["Al", "16d", 0.5, 0.5, 0.5], ["O", "32e", 0.2641, 0.2641, 0.2641]], "relaxed_in": "r²SCAN", "starting_structure": "a measured one from the Crystallography Open Database"}, "notes_on_the_results": {"notes": ["Band gap by QSGW: 8.65 eV, direct, at Γ. Other k-points, in another valley or along a flat band, lie so near an edge in energy that whether the gap is direct is too close to tell.", "Between the two edge states HSE06 gives a gap of 5.99 eV, one step of GW from it gives 7.60 and QSGW gives 8.65."], "on_the_method": {"caveats": ["The numerical error is about ±0.15 eV, its largest part from the cycles' basis."], "uncertainty_of_the_calculation": {"band gap": "0.15 eV"}}}, "run_times": {"this_calculation": ["Our DFT code, G₀W₀@HSE06 quasiparticle energies with their ground state, 2 runs (14 atoms, 341 bands, 100 eV screening cutoff): 70 s (16 k-points) and 4.7 min (4×4×4 k-mesh) on 4 vCPUs (AMD EPYC).", "Our DFT code, G₀W₀@r²SCAN quasiparticle energies with their ground state, 4 runs (14 atoms, 4 k-points): from 7 s (341 bands, 100 eV screening cutoff) to 1.9 min (1,321 bands, 260 eV screening cutoff) on 4 vCPUs, summing to 3.1 min.", "Our DFT code, r²SCAN single point with band energies (14 atoms, 4×4×4 k-mesh, bands at 3 k-points): 6 s on 4 vCPUs (AMD EPYC)."]}}